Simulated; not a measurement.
{"formula": "AgCd2AlO4", "space_group": "I-42m", "property": "lattice thermal conductivity", "of": {"temperature_K": 300}, "method": {"name": "the phonons' Boltzmann equation with three-phonon, four-phonon and isotope scattering, and wave-like tunnelling between branches, on forces from r²SCAN", "program": "The DFT code, phono3py 4.13 and FourPhonon 1.3, with our own scripts for the force constants", "known_error": "In our test of r²SCAN near 300 K on 7 crystals with such strongly damped phonons, it was typically a factor of 1.4 from the measured value, and mostly too low."}, "notes": ["The crystal is taken as perfectly ordered, and any mixing of its elements on one kind of site, as in a solid solution, would usually lower the conductivity, and greatly if their masses differ widely.", "The conductivity is a mean over directions, for the perfect lattice as it is at 0 K, whether or not that survives to this temperature.", "The force constants were fitted to the forces in 140 randomly displaced supercells, without the long-range forces of Born charges, for which the crystal's gap in r²SCAN is too narrow.", "The strongest bonds set the cubic forces' share, which says little of a loosely held atom.", "The carriers' medians are weighted by the heat that each mode carries, and that of the free path needn't be the product of the other two. These medians follow whichever modes still carry the heat, so more scattering can raise them.", "Branches are counted from the lowest at each wavevector.", "The phonons' mesh has 1,210 wavevectors, and a listed mode's share of the heat is that of all its equivalent wavevectors together. The modes nearest Γ also stand for the longer waves that the mesh misses, so their shares, and those of the lowest frequencies, depend on the mesh. The four-phonon rates are sampled at random, so the lifetime and share of a mode that is scattered mostly that way can be far off.", "Tunnelling between branches is in the conductivity, and is left out of the shares of the heat and of the medians.", "The grains' walls are taken to scatter every phonon. The values by axis within one grain have the bulk crystal's tunnelling.", "Wavevectors q are in the reciprocal axes of the conventional cell.", "The remaining notes are on the crystal's structure and ground state.", "r²SCAN puts Cu's and Ag's filled d levels too high, so such a compound's gap is typically 0.8 to 1.5 eV too narrow, and can close."], "caution": "Some of these results are doubtful; see the notes after them.", "structure": {"cell": {"a": 5.116, "c": 8.756}, "sites": [["Ag", "2a", 0, 0, 0], ["Cd", "4d", 0, 0.5, 0.25], ["Al", "2b", 0, 0, 0.5], ["O", "8i", 0.2011, 0.2011, 0.3854]], "relaxed_in": "r²SCAN", "starting_structure": "a calculated one from the Alexandria database"}, "values": {"conductivity_W_per_m_K": 1.2, "conductivity_by_axis_W_per_m_K": {"a": 1.2, "b": 1.2, "c": 1.1}, "isotopically_pure_conductivity_W_per_m_K": 1.2, "conductivity_in_100_nm_grains_W_per_m_K": 1.1, "conductivity_by_axis_within_one_100_nm_grain_W_per_m_K": {"a": 1.1, "b": 1.1, "c": 0.94}, "frequency_below_which_heat_is_carried_in_100_nm_grains_cm-1": {"50%": 74, "90%": 287}, "percent_of_heat_by_the_lowest_three_branches_in_100_nm_grains": 39, "lattice_thermal_diffusivity_mm2_per_s": 0.5, "isochoric_heat_capacity_MJ_per_m3_K": 2.31, "heat_carriers": {"median_free_path_nm": 3.2, "median_speed_km_per_s": 1.7, "median_lifetime_ps": 1.8, "percent_of_heat_capacity_that_carries_half_the_heat": 3.1}, "frequency_below_which_heat_is_carried_cm-1": {"50%": 65, "90%": 269}, "percent_of_heat_by_frequency_cm-1": {"0 to 50": 40, "50 to 100": 29, "100 to 150": 17, "150 to 200": 2, "200 to 250": 1, "250 to 300": 2, "300 to 350": 3, "350 to 400": 1, "400 to 450": 1, "over 450": 4}, "percent_of_heat_by_branch": {"1": 14, "2": 21, "3": 9, "4": 5, "5": 6, "6": 8, "7 to 24": 37}, "modes_that_carry_the_most_heat": [{"branch": 1, "at": "q = (1/11, 0, 0)", "equivalent_wavevectors": 4, "frequency_cm-1": 12, "speed_km_per_s": 1.9, "lifetime_ps": 46, "percent_of_heat": 3.6}, {"branch": 2, "at": "q = (1/11, 0, 1/5)", "equivalent_wavevectors": 8, "frequency_cm-1": 23, "speed_km_per_s": 2.4, "lifetime_ps": 10, "percent_of_heat": 2.6}, {"branch": 1, "at": "q = (1/11, 0, 1/5)", "equivalent_wavevectors": 8, "frequency_cm-1": 14, "speed_km_per_s": 1.8, "lifetime_ps": 18, "percent_of_heat": 2.5}, {"branch": 2, "at": "q = (1/11, 0, 0)", "equivalent_wavevectors": 4, "frequency_cm-1": 13, "speed_km_per_s": 2.2, "lifetime_ps": 24, "percent_of_heat": 2.5}, {"branch": 1, "at": "q = (0, 0, 1/5)", "equivalent_wavevectors": 2, "frequency_cm-1": 19, "speed_km_per_s": 2.4, "lifetime_ps": 28, "percent_of_heat": 2.3}, {"branch": 2, "at": "q = (0, 0, 1/5)", "equivalent_wavevectors": 2, "frequency_cm-1": 19, "speed_km_per_s": 2.4, "lifetime_ps": 28, "percent_of_heat": 2.3}, {"branch": 3, "at": "q = (1/11, 0, 0)", "equivalent_wavevectors": 4, "frequency_cm-1": 28, "speed_km_per_s": 4.7, "lifetime_ps": 3.6, "percent_of_heat": 1.7}, {"branch": 1, "at": "q = (1/11, 1/11, 0)", "equivalent_wavevectors": 4, "frequency_cm-1": 12, "speed_km_per_s": 1.5, "lifetime_ps": 32, "percent_of_heat": 1.4}], "heat_capacity_weighted_anharmonic_linewidth_percent_of_frequency": 7.8, "that_linewidth_without_four_phonon_scattering_percent": 5.0, "cubic_forces_at_classical_thermal_displacements_percent_of_harmonic": 21, "four_phonon_percent_of_heat_carrying_phonons_scattering": 37, "tunnelling_percent_of_conductivity": 21}, "ground_state": {"method": "r²SCAN", "program": "dft", "energy_above_hull_meV_per_atom": 93, "magnetic_order": "none"}, "notes_on_the_results": {"notes": ["The conductivity would be 71% higher without four-phonon scattering, and unchanged in the relaxation-time approximation.", "Our own correction for the longest sound waves, which phono3py's mesh samples poorly, gives 7% of the conductivity.", "Tunnelling isn't calculated again for the mean values without four-phonon scattering, with one isotope of each element and in grains, but is held at 0.24 W/(m K).", "By the fitted force constants, the lowest optical mode at Γ is 37 cm⁻¹, moving the atoms mostly along c, with 74% of its kinetic energy on Ag and 14% on Cd; and the lowest mode of the waves that double the cell, at q = (1/2, 0, 1/2), is 28 cm⁻¹, moving the atoms mostly along c, with 94% of its kinetic energy on Ag. Under 40 cm⁻¹ the fit can be off by tens of cm⁻¹, and can hide a weak instability.", "At 300 K its phonons are strongly damped. Heat then also shifts their frequencies, which is left out, and can change the value by a third or more.", "A separate calculation of its harmonic spectrum, by frozen waves, found no imaginary mode at its own wavevectors."]}, "run_times": {"this_property": ["Drawing of randomly displaced supercells: 1 s on 4 vCPUs (AMD EPYC).", "r²SCAN single point, 144 runs: from 10 s (24 atoms, 45 k-points) to 75 s (40 atoms, 50 k-points) on 16 vCPUs, summing to 58 min.", "phono3py and FourPhonon, phonon Boltzmann transport with three-phonon scattering and randomly sampled four-phonon processes, after a fit of force constants to given forces (8 atoms, 1,210 three-phonon q-points): 2.6 min on 16 vCPUs (AMD EPYC).", "Together these used 16 vCPU-hours."]}}